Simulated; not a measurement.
{"formula": "Ba4Ge2O", "space_group": "P2_1/m", "property": "electric field gradients and quadrupole couplings", "method": {"name": "r²SCAN", "program": "dft", "known_error": "In our tests on 74 crystals, 83 quadrupole couplings of various elements lay typically 10% from the measured ones, and within 25% four times in five, though small ones can be far off."}, "notes": ["The gradients are for atoms at rest. Vzz is the tensor's principal value of largest size. A coupling is the size of eQVzz/h, for the isotope's tabulated quadrupole moment Q (Stone, IAEA, INDC(NDS)-0833, 2021). A site's number counts its element's sites in the structure's order."], "caution": "The crystal's structure or ground state is in some doubt; see the notes after the results.", "values": {"sites": {"Ba1": {"Vzz_1e21_V_per_m2": -13.5, "asymmetry": 0.53, "isotope": "137Ba", "quadrupole_coupling_size_MHz": 77.2, "highest_NQR_line_MHz": 40.4}, "Ba2": {"Vzz_1e21_V_per_m2": -23.8, "asymmetry": 0.16, "isotope": "137Ba", "quadrupole_coupling_size_MHz": 136, "highest_NQR_line_MHz": 68.2}, "Ba3": {"Vzz_1e21_V_per_m2": 3.82, "asymmetry": 0.67, "isotope": "137Ba", "quadrupole_coupling_size_MHz": 21.8, "highest_NQR_line_MHz": 11.7}, "Ge1": {"Vzz_1e21_V_per_m2": 10.3, "asymmetry": 0.46, "isotope": "73Ge", "quadrupole_coupling_size_MHz": 48.6, "highest_NQR_line_MHz": 7.96}, "Ge2": {"Vzz_1e21_V_per_m2": -9.1, "asymmetry": 0.21, "isotope": "73Ge", "quadrupole_coupling_size_MHz": 43.1, "highest_NQR_line_MHz": 7.16}, "O": {"Vzz_1e21_V_per_m2": -1.11, "asymmetry": 0.28, "Vzz_axis": "towards a neighbouring Ba", "isotope": "17O", "quadrupole_coupling_size_MHz": 0.69, "highest_NQR_line_MHz": 0.204}}}, "structure": {"cell": {"a": 7.909, "b": 7.438, "c": 8.542, "beta": 103.99}, "sites": [["Ba", "2e", 0.0587, 0.25, 0.3841], ["Ba", "2e", 0.5886, 0.25, 0.465], ["Ba", "4f", 0.2726, 0.501, 0.0637], ["Ge", "2e", 0.0084, 0.25, 0.7674], ["Ge", "2e", 0.3407, 0.25, 0.7454], ["O", "2e", 0.3155, 0.25, 0.259]], "relaxed_in": "r²SCAN", "starting_structure": "a calculated one from the Alexandria database"}, "ground_state": {"method": "r²SCAN", "program": "dft", "energy_above_hull_meV_per_atom": 106, "magnetic_order": "none"}, "notes_on_the_results": {"notes": ["By Löwdin's projections, O's p orbital along the axis of Vzz holds 1.66 electrons, and the two across it 1.64 each on average. These counts move charge from anions to cations, so they compare only between sites with like neighbours, and to about 0.03 electron. In our tests an imbalance of under 0.2 electron followed the gradient poorly.", "At Ba1, Ba2, Ba3, Ge1 and Ge2, a coarser mesh of k-points may change the gradient by up to a quarter, or by 0.04 × 10²¹ V/m² where it is small.", "The remaining notes are on the crystal's structure and ground state.", "The ground state's bands, in r²SCAN, touch or overlap only slightly, and that functional can close a real gap."]}, "run_times": {"this_property": ["r²SCAN single point with electric field gradients, 2 runs (14 atoms): 21 s (200 k-points) and 29 s (420 k-points) on 16 vCPUs (AMD EPYC).", "r²SCAN single point (14 atoms, 200 k-points): 30 s on 16 vCPUs (AMD EPYC).", "Together these used 21 vCPU-minutes."]}}